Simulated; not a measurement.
{"formula": "NiRhSi2", "space_group": "P4mm", "property": "Bader charges", "method": {"name": "r²SCAN, with Bader's analysis of the density", "program": "our DFT code", "known_error": "In our tests on over 100 crystals, our DFT code's and VASP's mean charges of an element differed by 0.01 e in the median, and by about 0.3 e at most, in perchlorates, where our DFT code's match a calculation with all the electrons."}, "notes": ["Sites are numbered by element in the order of the structure's list, and are given only where an element's atoms differ by 0.05 e or more.", "A Bader charge is not an oxidation state: in a salt it's usually smaller, and in an alloy it also counts how the atoms share the space.", "Our own script averages the atoms' charges, and gives any maximum of the density on a bond between two like atoms of a non-metal or metalloid to those atoms.", "Electrons between the atoms, as in an electride, count as an atom's unless the density has a maximum there."], "structure": {"cell": {"a": 3.176, "c": 4.914}, "sites": [["Ni", "1a", 0, 0, 0], ["Rh", "1b", 0.5, 0.5, 0.3424], ["Si", "1a", 0, 0, 0.5325], ["Si", "1b", 0.5, 0.5, 0.842]], "relaxed_in": "r²SCAN", "starting_structure": "a calculated one from the Alexandria database"}, "values": {"mean_charges_e": {"Ni": -0.44, "Rh": -0.96, "Si": 0.7}, "charges_of_unlike_sites_e": {"Si1": 0.81, "Si2": 0.59}, "mean_basin_volumes_Å3": {"Ni": 12.0, "Rh": 16.4, "Si": 10.6}}, "ground_state": {"method": "r²SCAN", "program": "our DFT code", "energy_above_hull_meV_per_atom": 94, "magnetic_order": "none"}, "run_times": {"this_property": ["Our DFT code, r²SCAN single point with Bader charges (4 atoms, 4,050 k-points): 26 s on 4 vCPUs (AMD EPYC)."]}}